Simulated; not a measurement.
{"formula": "Sr6CuRu2O12", "space_group": "C2/m", "property": "electric field gradients and quadrupole couplings", "method": {"name": "r²SCAN+U (U = 3 eV on Cu)", "program": "dft", "known_error": "In our tests on 74 crystals, none a known magnet or with a U, 83 quadrupole couplings lay typically 10% from the measured ones, but small ones can be far off, and in four salts with nearly degenerate d orbitals Fe's Mössbauer splittings were mostly 1.6 to 3 times too large."}, "notes": ["The gradients are for atoms at rest. Vzz is the tensor's principal value of largest size. A coupling is the size of eQVzz/h, for the isotope's tabulated quadrupole moment Q (Stone, IAEA, INDC(NDS)-0833, 2021). A site's number counts its element's sites in the structure's order.", "The gradients are those of the magnetic state, whose order, uneven filling of the orbitals or slight distortion can give a site a gradient or an asymmetry that the structure's symmetry forbids. Where it makes a site's atoms differ, the largest is given. An NQR line leaves out the hyperfine field of that order, which would split it.", "The remaining notes are on the crystal's structure and ground state.", "r²SCAN+U can choose the wrong magnetic order, or give one to a crystal that really has none.", "Where Cu is beyond divalent, the gap and the moments can be false: r²SCAN with a U gave both to LaCuO₃, whose films are paramagnetic metals (Wang et al., arXiv:2504.07369, 2025)."], "caution": "Some of these results are doubtful; see the notes after them.", "structure": {"cell": {"a": 16.726, "b": 5.575, "c": 6.817, "beta": 114.09}, "sites": [["Sr", "4i", 0.1128, 0, 0.7086], ["Sr", "4i", 0.2079, 0, 0.2879], ["Sr", "4i", 0.4522, 0, 0.7169], ["Cu", "2a", 0, 0, 0], ["Ru", "4i", 0.3329, 0, 0.0014], ["O", "4e", 0.25, 0.25, 0], ["O", "4i", 0.0536, 0, 0.3209], ["O", "4i", 0.2788, 0, 0.6808], ["O", "4i", 0.385, 0, 0.3206], ["O", "8j", 0.0879, 0.2615, -0.0006]], "relaxed_in": "r²SCAN+U (U = 3 eV on Cu)", "starting_structure": "a guess, made by putting other elements into another crystal's structure, and relaxing or resizing it with learned potentials"}, "values": {"sites": {"Sr1": {"Vzz_1e21_V_per_m2": -5.41, "asymmetry": 0.23, "isotope": "87Sr", "quadrupole_coupling_size_MHz": 39.9, "highest_NQR_line_MHz": 6.62}, "Sr2": {"Vzz_1e21_V_per_m2": -3.93, "asymmetry": 0.42, "isotope": "87Sr", "quadrupole_coupling_size_MHz": 29.0, "highest_NQR_line_MHz": 4.76}, "Sr3": {"Vzz_1e21_V_per_m2": 3.2, "asymmetry": 0.89, "isotope": "87Sr", "quadrupole_coupling_size_MHz": 23.6, "highest_NQR_line_MHz": 3.67}, "Cu": {"Vzz_1e21_V_per_m2": 19.8, "asymmetry": 0.0, "Vzz_axis": "towards a neighbouring O", "isotope": "63Cu", "quadrupole_coupling_size_MHz": 105, "highest_NQR_line_MHz": 52.7}, "Ru": {"Vzz_1e21_V_per_m2": -0.68, "asymmetry": 0.92, "isotope": "101Ru", "quadrupole_coupling_size_MHz": 7.59, "highest_NQR_line_MHz": 2.03}, "O1": {"Vzz_1e21_V_per_m2": 7.67, "asymmetry": 0.04, "isotope": "17O", "quadrupole_coupling_size_MHz": 4.75, "highest_NQR_line_MHz": 1.42}, "O2": {"Vzz_1e21_V_per_m2": 4.2, "asymmetry": 0.15, "isotope": "17O", "quadrupole_coupling_size_MHz": 2.6, "highest_NQR_line_MHz": 0.777}, "O3": {"Vzz_1e21_V_per_m2": 5.9, "asymmetry": 0.01, "isotope": "17O", "quadrupole_coupling_size_MHz": 3.65, "highest_NQR_line_MHz": 1.1}, "O4": {"Vzz_1e21_V_per_m2": 5.97, "asymmetry": 0.06, "isotope": "17O", "quadrupole_coupling_size_MHz": 3.69, "highest_NQR_line_MHz": 1.11}, "O5": {"Vzz_1e21_V_per_m2": 8.59, "asymmetry": 0.02, "isotope": "17O", "quadrupole_coupling_size_MHz": 5.32, "highest_NQR_line_MHz": 1.59}}}, "ground_state": {"method": "r²SCAN+U", "program": "dft", "energy_above_hull_meV_per_atom": 0, "magnetic_order": "antiferromagnetic"}, "notes_on_the_results": {"notes": ["By Löwdin's projections, Cu's d orbitals hold 9.26 electrons, and dxy + dx²−y² − (dxz + dyz)/2 − dz² is +0.61, with z along the axis of Vzz. These counts move charge from anions to cations, so they compare only between sites with like neighbours, and to about 0.03 electron. A positive imbalance makes Vzz more positive, but uneven p orbitals, which aren't counted, often outweigh it.", "Where the asymmetry is near 1, Vzz's sign and axis say little.", "The remaining notes are on the crystal's structure and ground state.", "The electrons with a U may settle in several states, and this is the lowest that a search found in this cell.", "The crystal has moments on Ru, which has no U, and in our tests on such compounds the gap in r²SCAN+U was typically a third of HSE06's.", "The ground state leaves out spin–orbit coupling, which is strong on Ru, and can change or remove the moments, and with them the order and any gap."]}, "run_times": {"this_property": ["r²SCAN+U single point with electric field gradients (42 atoms, 100 k-points, spin-polarised): 57 s on 16 vCPUs (AMD EPYC).", "r²SCAN+U single point (42 atoms, 100 k-points, spin-polarised): 74 s on 16 vCPUs (AMD EPYC).", "Together these used 35 vCPU-minutes."]}}